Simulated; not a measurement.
{"formula": "Ti4Zn5Ga2", "space_group": "P2/m", "property": "a calculation that gave no result", "of": {"calculation": "magnetocrystalline anisotropy", "settings": {"functional": "r2SCAN", "self-consistent": false}}, "method": {"name": "magnetocrystalline anisotropy, for the crystal as relaxed in r²SCAN", "program": "dft"}, "notes": ["The remaining notes are on the crystal's structure and ground state.", "r²SCAN can give a metal moments that are too large, or that the real one lacks, and can choose the wrong order."], "caution": "The crystal's structure or ground state is in some doubt; see the notes after the results.", "structure": {"cell": {"a": 6.744, "b": 2.861, "c": 8.814, "beta": 93.83}, "sites": [["Ti", "2m", 0.206, 0, 0.5534], ["Ti", "2m", 0.354, 0, 0.1036], ["Zn", "1b", 0, 0.5, 0], ["Zn", "2n", 0.0695, 0.5, 0.2889], ["Zn", "2n", 0.2943, 0.5, 0.8312], ["Ga", "2n", 0.443, 0.5, 0.3625]], "relaxed_in": "r²SCAN", "starting_structure": "a calculated one from the Alexandria database"}, "ground_state": {"method": "r²SCAN", "program": "dft", "energy_above_hull_meV_per_atom": 109, "magnetic_order": "ferromagnetic", "kind_of_order_is_decided_in_this_method": false}, "notes_on_the_results": {"notes": ["The anisotropy is not settled, since the spins' response to spin–orbit coupling could not be solved.", "The remaining notes are on the crystal's structure and ground state.", "The magnetic order is undecided, since the lowest states are too close to rank with confidence."]}, "run_times": {"this_calculation": ["r²SCAN single point with force-theorem magnetic anisotropy, stopped by an error (11 atoms, 240 k-points, spin-polarised): 39 s on 16 vCPUs (AMD EPYC)."]}}